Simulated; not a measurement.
{"formula": "Cs2InCrF6", "space_group": "Fm-3m", "property": "band gap", "method": {"name": "HSE06, without phonons or spin–orbit coupling", "program": "dft", "known_error": "In our tests on 44 magnetic insulators of 3d metals, HSE06 missed the measured gap, mostly an edge of absorption, by 0.7 eV on average, and was usually too wide."}, "notes": ["Whether the gap is direct is judged in the zone of the magnetic cell, which is twice as large as the crystal's primitive cell and folds its bands.", "Excitations within a partly filled d shell can absorb light far below this gap.", "HSE06 with spin–orbit coupling isn't set up here for magnets.", "Spin–orbit coupling, which is left out, may change this gap.", "The remaining notes are on the crystal's structure and ground state.", "r²SCAN+U can choose the wrong magnetic order, or give one to a crystal that really has none."], "values": {"band_gap_eV": 4.49, "gap_type": "indirect, but nearly direct", "least_direct_gap_eV": 4.5, "band_gap_with_spin_orbit_eV": null, "sizes_of_the_largest_moments_within_atomic_spheres_μB": {"Cr": 2.45}}, "structure": {"cell": {"a": 9.116}, "sites": [["Cs", "8c", 0.25, 0.25, 0.25], ["In", "4a", 0, 0, 0], ["Cr", "4b", 0.5, 0.5, 0.5], ["F", "24e", 0.2886, 0, 0]], "relaxed_in": "r²SCAN+U (U = 1 eV on Cr)", "starting_structure": "a calculated one from the Alexandria database"}, "ground_state": {"method": "r²SCAN+U", "program": "dft", "energy_above_hull_meV_per_atom": 25, "band_gap_eV": 3.57, "magnetic_order": "antiferromagnetic"}, "run_times": {"this_property": ["HSE06 single point with band energies (20 atoms, 16 k-points, bands at 3 k-points, spin-polarised): 49 s on 16 vCPUs (Intel Xeon)."]}}